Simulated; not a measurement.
{"formula": "Y2HfAs3", "space_group": "P-3m1", "property": "optical response and colour of a metal", "method": {"name": "r²SCAN", "program": "dft", "known_error": "In our tests on 21 metals, its reflectance near 633 nm missed the measured one by 4 percentage points in the median, but by 19 to 28 in copper, TiN and AuAl₂, and in an earlier test by 38 in VN."}, "notes": ["The spectrum is that of independent particles, without local fields or spin–orbit coupling. The free electrons' damping isn't calculated, but taken as 0.1 eV. The transitions between bands are smeared by 0.1 eV, and their lifetimes, which would smooth peaks and dips, are left out.", "A reflectance is a flat surface's at normal incidence, and the colour is that of its mirror reflection in daylight. They and ε are means over polarisations. The film is free-standing and has that mean ε, and the sunlight is AM1.5G. The sphere is far smaller than the wavelength, and a value for a range is a mean over photon energy.", "The lowest plasmon is taken as the first energy at which ε₁ rises through zero with an ε₂ under 2, or under 5 if that zero is sharp. The strongest peak of energy loss can lie far higher. Over 8 eV ε₁ often grazes zero, so the plasmon can be many eV wide, and another zero could have counted. Its energy hasn't been tested against measurement."], "structure": {"cell": {"a": 3.996, "c": 9.86}, "sites": [["Y", "2d", "1/3", "2/3", 0.3278], ["Hf", "1a", 0, 0, 0], ["As", "1b", 0, 0, 0.5], ["As", "2d", "1/3", "2/3", 0.8482]], "relaxed_in": "r²SCAN", "starting_structure": "a calculated one from the Open Quantum Materials Database"}, "values": {"unscreened_plasma_energy_of_free_electrons_eV": 3.86, "least_unscreened_plasma_energy_over_polarisations_eV": 2.89, "polarisation_of_plasmon_and_onset": "across c", "lowest_plasmon_eV": 17.31, "interband_onset_eV": null, "reflectance_percent": {"450 nm": 38, "550 nm": 35, "633 nm": 30, "650 nm": 29}, "permittivity_at_633_nm": {"ε1": 7.6, "ε2": 6.5}, "interband_ε2": {"0.5 eV": 5.8, "0.75 eV": 24, "1 eV": 10, "1.25 eV": 7.6, "1.5 eV": 6.5, "2 eV": 6.4, "3 eV": 11, "5 eV": 9.7}, "colour_CIELAB": {"L*": 65, "a*": -3, "b*": -5, "C*": 6}, "sunlight_absorbed_by_an_opaque_piece_percent": 59, "daylight_through_a_10_nm_film_percent": 43, "width_of_hyperbolic_range_eV": 0.1, "absorption_of_a_small_sphere_in_water_um2_per_um3": {"400 to 700 nm": 11, "700 to 1350 nm": 11}, "mean_interband_ε2_from_800_to_2500_nm": 13}, "ground_state": {"method": "r²SCAN", "program": "dft", "energy_above_hull_meV_per_atom": 11, "magnetic_order": "none"}, "notes_on_the_results": {"notes": ["The free electrons' plasma energy is 3.86 eV (4.3 across c and 2.9 along c). The plasmon is given for light polarised across c, where the crystal conducts best. That polarisation's ε₁ first rises through zero at 1.23 eV, but with an ε₂ of 7.9 that is too damped to count as a plasmon. The lowest zero that is sharp, or has little loss, is the plasmon at 17.31 eV.", "Up to 8 eV, the mean ε₂ of the transitions between bands has local peaks of 28 at 0.7 eV and 11 at 3.9 eV. For light polarised across c, the ε₂ of the transitions between bands is already over 1 at 0.3 eV, the lowest energy that is looked at, so no onset is given. A clear window, in which it stays under 1 just above the plasmon, is looked for only where the plasmon lies under 5 eV.", "Between 0.5 and 5 eV, a small sphere of it in water absorbs with its most prominent peak at 1.28 eV, where its cross-section for each volume is 14 μm² per μm³ and ε is −1.5 + 8.8i for the polarisation that absorbs most. By 5 eV that cross-section has risen further, to 45. The sphere's plasmon needs ε₁ near −3.5 and a small ε₂.", "From 0.46 eV to 0.56 eV the crystal is hyperbolic: ε₁ is negative for one polarisation and positive for another, and in both larger in size than ε₂. The loss matters least at 0.49 eV, where ε is −51 + 18i across c and 24 + 15i along c. Its lower end is set by the positive ε₁, and just beyond it ε is 11 + 12i along c. Its upper end is set by the positive ε₁, and just beyond it ε is 39 + 40i along c."]}, "run_times": {"this_property": ["r²SCAN single point with independent-particle optics (6 atoms, 605 k-points, 101 bands, k·p interpolation between the k-points): 56 s on 4 vCPUs (AMD EPYC)."]}}